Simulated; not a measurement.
{"formula": "Ba4ZnBi4", "space_group": "P4_2/nmc", "property": "plasma frequency and Fermi velocity", "method": {"name": "r²SCAN+rVV10", "program": "The DFT code and BoltzTraP2 26.3.1", "known_error": "In our tests on 28 metals, its plasma frequencies missed the measured ones by 13% in the median and were mostly too high, most of all in the magnets Fe and FeSn, at 1.7 and 2.6 times the measured."}, "notes": ["BoltzTraP2 interpolated the bands from 1365 irreducible k-points. The sums over the Fermi surface are at 300 K, without spin–orbit coupling. The plasma frequency is Drude's, unscreened. All electrons are taken to have one mean free path λ, which isn't calculated. Correlations that make electrons heavier are left out."], "structure": {"origin_choice": 2, "cell": {"a": 10.091, "c": 7.223}, "sites": [["Ba", "8g", 0.25, 0.0127, 0.5448], ["Zn", "2a", 0.75, 0.25, 0.75], ["Bi", "8g", 0.25, 0.517, 0.0428]], "relaxed_in": "r²SCAN+rVV10", "starting_structure": "a calculated one from the Alexandria database"}, "values": {"plasma_frequency_eV": 2.11, "rms_fermi_velocity_1e5_m_per_s": 3.05, "resistivity_times_mean_free_path_1e-16_ohm_m2": 35.7, "lowest_plasma_frequency_eV": 2.08, "highest_plasma_frequency_eV": 2.17, "resistivity_times_mean_free_path_along_best_axis_1e-16_ohm_m2": 34.0, "resistivity_times_mean_free_path_along_worst_axis_1e-16_ohm_m2": 36.7}, "ground_state": {"method": "r²SCAN+rVV10", "program": "dft", "energy_above_hull_meV_per_atom": 93, "magnetic_order": "none"}, "notes_on_the_results": {"notes": ["The plasma frequency is 2.08 eV in the ab plane and 2.17 along c, with a root mean square of 2.11. On their own k-mesh, these sums have 0.75 states per eV and atom at the Fermi level.", "The resistivity times λ is 36.7 × 10⁻¹⁶ Ω m² in the ab plane and 34.0 along c, with a harmonic mean of 35.7."]}, "run_times": {"this_property": ["r²SCAN+rVV10 single point with band energies, 11 runs (18 atoms, 72 k-points): from 10 s (bands at 24 k-points) to 4.1 min (bands at 1,365 k-points) on 16 vCPUs, summing to 18 min.", "BoltzTraP2, band interpolation and Boltzmann transport, 6 runs (18 atoms, 11 bands): from 3 s (24 irreducible k-points) to 14 s (1,365 irreducible k-points) on 4 vCPUs (AMD EPYC), summing to 31 s.", "Together these used 4.7 vCPU-hours."]}}